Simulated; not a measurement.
{"formula": "Th2IrI2", "space_group": "C2/m", "property": "plasma frequency and Fermi velocity", "method": {"name": "r²SCAN+rVV10", "program": "The DFT code and BoltzTraP2 26.3.1", "known_error": "In our tests on 28 metals, its plasma frequencies missed the measured ones by 13% in the median and were mostly too high, most of all in the magnets Fe and FeSn, at 1.7 and 2.6 times the measured."}, "notes": ["BoltzTraP2 interpolated the bands from 892 irreducible k-points. The sums over the Fermi surface are at 300 K, without spin–orbit coupling. The plasma frequency is Drude's, unscreened. All electrons are taken to have one mean free path λ, which isn't calculated. Correlations that make electrons heavier are left out."], "caution": "The crystal's structure or ground state is in some doubt; see the notes after the results.", "structure": {"cell": {"a": 7.196, "b": 4.213, "c": 12.083, "beta": 113.29}, "sites": [["Th", "4i", 0.2376, 0, 0.8617], ["Ir", "2a", 0, 0, 0], ["I", "4i", 0.5662, 0, 0.3469]], "relaxed_in": "r²SCAN+rVV10", "starting_structure": "a calculated one from the Alexandria database"}, "values": {"plasma_frequency_eV": 2.32, "rms_fermi_velocity_1e5_m_per_s": 3.6, "resistivity_times_mean_free_path_1e-16_ohm_m2": 33.6, "lowest_plasma_frequency_eV": 0.54, "highest_plasma_frequency_eV": 3.12, "resistivity_times_mean_free_path_along_best_axis_1e-16_ohm_m2": 18.4, "resistivity_times_mean_free_path_along_worst_axis_1e-16_ohm_m2": 508}, "ground_state": {"method": "r²SCAN+rVV10", "program": "dft", "energy_above_hull_meV_per_atom": 0, "magnetic_order": "none"}, "notes_on_the_results": {"notes": ["The plasma frequency is 3.12 eV along b, 2.47 along a and 0.54 normal to the ab plane, with a root mean square of 2.32. On their own k-mesh, these sums have 0.53 states per eV and atom at the Fermi level.", "The resistivity times λ is 18.4 × 10⁻¹⁶ Ω m² along b, 30.3 along a and 508 normal to the ab plane, with a harmonic mean of 33.6.", "The remaining notes are on the crystal's structure and ground state.", "The crystal's relaxation moved far from the starting structure.", "The crystal's structure is within 0.1 Å of space group R-3m.", "Learned potentials relaxed some other structures of this formula and put them higher, and DFT didn't calculate them, so one may still be lower."]}, "run_times": {"this_property": ["r²SCAN+rVV10 single point with band energies, 5 runs (5 atoms, 300 k-points): from 6 s (bands at 320 k-points) to 10 s (bands at 892 k-points) on 16 vCPUs, summing to 39 s.", "BoltzTraP2, band interpolation and Boltzmann transport, 3 runs (5 atoms, 3 bands): from 3 s (138 irreducible k-points) to 4 s (892 irreducible k-points) on 4 vCPUs (AMD EPYC), summing to 11 s.", "Together these used 11 vCPU-minutes."]}}